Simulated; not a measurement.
{"formula": "CaIr2ZnSi", "space_group": "P4/nmm", "property": "orbital make-up of the electronic states", "method": {"name": "r²SCAN, with Löwdin's projections of the states", "program": "our DFT code", "known_error": "In our tests on 61 crystals, our DFT code and VASP agreed within 0.05 eV on a centre and 1 point on a share nine times in ten, but another choice of orbitals often changes a share by 10 to 60% of itself, and typically moves a centre by 0.1 eV, or by 0.3 for an early metal's d and 0.7 for a metal's p."}, "notes": ["Our DFT code projects the states on free atoms' orbitals, made orthogonal by Löwdin's method, and our own script averages over energy, so counts and shares are approximate.", "A shell's centre is the mean energy of the middle 80% of its filled states, over all its element's atoms, and its marks are the means around their 10% and 90% points. Its count includes its share of the bonds, so a formally empty shell has one too.", "In our tests against measurement (in arXiv:1505.05245 and arXiv:2007.11150), r²SCAN put the d states of Zn and Cd 1.6 to 3.2 eV too high.", "Energies are from the Fermi level, and states are counted down to −12 eV, or −17 for Zn 3d and Si 3p. A shell may have gaps between its marks, so its centre is a mean and needn't be a level. Weight in a distant band can pull a mark far out, and the centre too.", "Densities of states are of both spins, and are converged to about 5%, except beside narrow peaks and in dips. Those at the Fermi level are averaged over about 0.1 eV, so beside a steep edge they take in its tail.", "The rest of the states lies in shells that aren't named, such as most elements' outer s, or in no orbital, as between the atoms. Most metals' empty p shells aren't projected on, so their neighbours' counts and shares take in part of that weight.", "The empty d shell of Ca is projected on for the shares, and not for the counts.", "The d shell of Ca is wide enough to take in part of the neighbours' states, so its weight at the Fermi level can be too high.", "These states are calculated without spin–orbit coupling, which would split Ir 5d."], "structure": {"origin_choice": 2, "cell": {"a": 4.101, "c": 10.149}, "sites": [["Ca", "2c", 0.25, 0.25, 0.2533], ["Ir", "2a", 0.75, 0.25, 0], ["Ir", "2c", 0.25, 0.25, 0.6498], ["Zn", "2b", 0.75, 0.25, 0.5], ["Si", "2c", 0.25, 0.25, 0.878]], "relaxed_in": "r²SCAN", "starting_structure": "a guess, made by putting other elements into another crystal's structure, and relaxing or resizing it with learned potentials"}, "values": {"filled_shells": {"Ir 5d": {"electrons_per_atom": 8.4, "centre_eV": -2.79, "lower_mark_eV": -5.5, "upper_mark_eV": -1.3}, "Zn 3d": {"electrons_per_atom": 10.0, "centre_eV": -7.14, "lower_mark_eV": -7.4, "upper_mark_eV": -6.7}, "Si 3p": {"electrons_per_atom": 2.9, "centre_eV": -4.3, "lower_mark_eV": -6.4, "upper_mark_eV": -1.4}}, "states_at_the_fermi_level_per_eV_per_atom": 0.23, "mean_states_per_eV_per_atom_in_ranges_from_the_fermi_level": {"−1.5 to 0 eV": 0.47, "−0.3 to 0 eV": 0.24, "0 to 0.3 eV": 0.23, "0 to 1.5 eV": 0.34}, "shares_at_the_fermi_level_percent": {"Ir 5d": 40, "Si 3p": 15, "Ca 3d": 11, "Zn 3d": 1, "the rest": 32}, "states_at_the_fermi_level_per_eV_per_atom_of_its_element": {"Ca 3d": 0.13, "Ir 5d": 0.23, "Zn 3d": 0.01, "Si 3p": 0.17}}, "ground_state": {"method": "r²SCAN", "program": "our DFT code", "energy_above_hull_meV_per_atom": 0, "magnetic_order": "none"}, "notes_on_the_results": {"notes": ["Within 1.5 eV of the Fermi level the density of states, per eV and atom and averaged over about 0.1 eV, is highest (1.32) at the lower end of that range. Within 1.5 eV of the Fermi level it is lowest (0.22) at +0.10 eV."]}, "run_times": {"this_property": ["Our DFT code, r²SCAN single point with density of states, 2 runs (10 atoms, 324 k-points, 1,792-point k-mesh for the density of states): 16 to 17 s each on 16 vCPUs (AMD EPYC).", "Of these, the runs added for the analysis of the shells (methods run: r²SCAN) used 4.3 vCPU-minutes.", "Of these, the runs added for the analysis of the Fermi level (methods run: r²SCAN) used 4.5 vCPU-minutes.", "A calculation may also rest on runs that weren't added for it."]}}